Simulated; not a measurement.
{"formula": "Sc5CO5", "space_group": "C2/m", "property": "relaxed structure and formation energy", "method": {"name": "r²SCAN", "program": "dft", "known_error": "On oxides and halides in our tests, it missed measured formation enthalpies by 0.07 eV per atom and volumes by 1% on average. Its competing phases and elements may have used any of our builds. Put on one zero, their energies agreed within 0.13 meV per atom in nine of ten, but about one magnetic run in fifty ended in another state."}, "notes": ["A learned potential took the relaxation's first steps, and DFT finished it. No distortion of lower symmetry was looked for, except any that an order of spins or orbitals brings, so the crystal may be unstable against one.", "The hull is built from a list of measured and predicted phases of these elements, in the same method. Most of those were relaxed by a learned potential and then loosely by DFT, which in a few left the potential's cell as it was.", "In our tests the cohesive energies of 22 transition metals missed by 0.4 eV per atom on average, and a compound carries its elements' errors in proportion.", "The states at the Fermi level are averaged over about 0.1 eV.", "A label such as Sc1 counts that element's sites, in the structure's order.", "The formation energy is relative to hcp Sc (ferromagnetic in r²SCAN, unlike the real metal; the moments lower that metal by about 40 meV per Sc atom), graphite and O₂ molecules.", "Our list of phases has no other structure of this formula, so none was compared."], "structure": {"cell": {"a": 10.04, "b": 4.389, "c": 6.29, "beta": 108.81}, "sites": [["Sc", "2a", 0, 0, 0], ["Sc", "4i", 0.335, 0, 0.6665], ["Sc", "4i", 0.3456, 0, 0.1794], ["C", "2b", 0, 0.5, 0], ["O", "2d", 0, 0.5, 0.5], ["O", "4i", 0.1783, 0, 0.8515], ["O", "4i", 0.1804, 0, 0.328]], "relaxed_in": "r²SCAN", "before_relaxation": {"source": "a calculated one from the Alexandria database", "space_group": "C2/m", "cell": {"a": 10.106, "b": 4.415, "c": 6.33, "beta": 108.72}, "sites": [["Sc", "2a", 0, 0, 0], ["Sc", "4i", 0.3358, 0, 0.6665], ["Sc", "4i", 0.3455, 0, 0.1792], ["C", "2b", 0, 0.5, 0], ["O", "2d", 0, 0.5, 0.5], ["O", "4i", 0.1778, 0, 0.8512], ["O", "4i", 0.1801, 0, 0.328]]}}, "values": {"formation_energy_eV_per_atom": -3.092, "energy_above_hull_meV_per_atom": 57, "cohesive_energy_eV_per_atom": 6.91, "band_gap_eV": 0.0, "states_at_fermi_level_per_eV_per_atom": 0.18, "unenhanced_sommerfeld_coefficient_mJ_per_K2_per_mol_of_atoms": 0.42, "density_g_per_cm3": 4.01, "volume_Å3_per_atom": 11.93, "magnetic_order": "none", "dimensions_of_bonding": 3, "is_polar": false, "nearest_neighbours_Å": {"Sc–O": 2.11, "Sc–C": 2.19}, "neighbours": {"Sc1": "2 C at 2.19 Å and 4 O (2 at 2.26 and 2 at 2.27 Å) [ScC₂O₄ octahedron, angles 83 to 97°]", "Sc2": "5 O at 2.19 to 2.24 Å and 1 C at 2.21 Å [ScO₅C octahedron, angles 86 to 96°]", "Sc3": "5 O at 2.11 to 2.21 Å and 1 C at 2.19 Å [ScO₅C octahedron, angles 84 to 96°]", "C": "6 Sc (4 at 2.19 and 2 at 2.21 Å)", "O1": "4 Sc (2 at 2.11 and 2 at 2.23 Å)", "O2 and O3": "5 Sc at 2.15 to 2.27 Å"}, "shortest_distances_of_other_pairs_Å": {"Sc–Sc": 3.04}, "lowest_mixture_of_other_formulas": [{"formula": "Sc3CO2", "space_group": "Immm", "share_of_atoms": 0.545, "formation_energy_eV_per_atom": -2.558, "structure_is_from": "Alexandria"}, {"formula": "Sc2O3", "space_group": "Ia-3", "share_of_atoms": 0.455, "formation_energy_eV_per_atom": -3.857, "structure_is_from": "the Materials Project"}], "energy_above_that_mixture_meV_per_atom": 57}, "notes_on_the_results": {"notes": ["Through its 2 C and 4 O, Sc1 shares edges with 10 Sc, and corners with 6 Sc (Sc–C/O–Sc 173 to 180°). Through its 1 C and 5 O, Sc2 shares edges with 9 Sc, and corners with 6 Sc (Sc–O/C–Sc 171 to 180°). Through its 1 C and 5 O, Sc3 shares edges with 10 Sc, and corners with 4 Sc (Sc–O/C–Sc 167 to 180°).", "The relaxed crystal is itself among the listed phases, one from Alexandria.", "No lower state came from starting with parallel spins.", "Its Fermi level lies about 0.9 eV above a gap of about 1.0 eV, with 1 electron between them for every 11 atoms."]}, "run_times": {"relaxation_and_ground_state": ["The learned potential PET-MAD, first guess at the structure, which DFT may not use (11 atoms): 15 s on 4 vCPUs (AMD EPYC).", "r²SCAN single point, 5 runs (11 atoms): from 4 s (135 k-points, light settings) to 25 s (672 k-points) on 4 vCPUs, summing to 50 s.", "r²SCAN relaxation (11 atoms, 288 k-points, 6 steps): 24 s on 4 vCPUs (Intel Xeon 6975P-C).", "r²SCAN single point with band energies (11 atoms, 405 k-points, bands at 463 k-points): 85 s on 4 vCPUs (Intel Xeon Platinum 8259CL).", "Together these used 12 vCPU-minutes."]}}